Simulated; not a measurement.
{"formula": "C13H11N3OS", "space_group": "P-1", "property": "Bader charges", "method": {"name": "r²SCAN+rVV10, with Bader's analysis of the density", "program": "our DFT code", "known_error": "In our tests on over 100 crystals, our DFT code's and VASP's mean charges of an element differed by 0.01 e in the median, and by about 0.3 e at most, in perchlorates, where our DFT code's match a calculation with all the electrons."}, "notes": ["Sites are numbered by element in the order of the structure's list, and are given only where an element's atoms differ by 0.05 e or more.", "A Bader charge is not an oxidation state: in a salt it's usually smaller, and in an alloy it also counts how the atoms share the space.", "Our own script averages the atoms' charges, and gives any maximum of the density on a bond between two like atoms of a non-metal or metalloid to those atoms.", "The remaining notes are on the crystal's structure and ground state.", "In a crystal of molecules, the gap in r²SCAN+rVV10 was typically 35 to 45% narrower than by G₀W₀ in our tests."], "values": {"mean_charges_e": {"C": 0.21, "H": 0.12, "O": -1.14, "N": -0.97, "S": 0.0}, "charges_of_unlike_sites_e": {"C1": 0.01, "C2": 1.07, "C3": 0.46, "C4": 0.65, "C5": 0.0, "C6": 0.43, "C7": 0.31, "C8": -0.03, "C9": -0.02, "C10": -0.03, "C11": -0.02, "C12": -0.04, "C13": -0.05, "H1": 0.08, "H2": 0.5, "H3": 0.11, "H4": 0.01, "H5": 0.08, "H6": 0.04, "H7": 0.04, "H8": 0.12, "H9": 0.15, "H10": 0.09, "H11": 0.07, "N1": -0.87, "N2": -1.31, "N3": -0.72}, "mean_basin_volumes_Å3": {"C": 10.2, "H": 6.1, "O": 14.5, "N": 12.5, "S": 33.5}}, "structure": {"cell": {"a": 8.519, "b": 8.656, "c": 9.075, "alpha": 91.08, "beta": 89.35, "gamma": 117}, "sites": [["C", "2i", 0.0029, 0.3143, 0.268], ["C", "2i", 0.0384, 0.4292, 0.8345], ["C", "2i", 0.0839, 0.6036, 0.7939], ["C", "2i", 0.1087, 0.857, 0.1361], ["C", "2i", 0.1197, 0.8643, 0.7275], ["C", "2i", 0.2723, 0.8792, 0.7864], ["C", "2i", 0.2731, 0.7192, 0.2593], ["C", "2i", 0.2769, 0.2853, 0.5394], ["C", "2i", 0.3163, 0.7801, 0.4031], ["C", "2i", 0.3749, 0.6597, 0.1787], ["C", "2i", 0.433, 0.2811, 0.6104], ["C", "2i", 0.464, 0.7807, 0.4674], ["C", "2i", 0.4801, 0.3421, 0.7548], ["H", "2i", 0.0961, 0.968, 0.6868], ["H", "2i", 0.1121, 0.1505, 0.9798], ["H", "2i", 0.1384, 0.3731, 0.3022], ["H", "2i", 0.1636, 0.2398, 0.6141], ["H", "2i", 0.2361, 0.827, 0.4641], ["H", "2i", 0.2395, 0.2062, 0.4386], ["H", "2i", 0.3071, 0.4182, 0.511], ["H", "2i", 0.3389, 0.6124, 0.0667], ["H", "2i", 0.4001, 0.9859, 0.8074], ["H", "2i", 0.4021, 0.3915, 0.8163], ["H", "2i", 0.4996, 0.8294, 0.5794], ["O", "2i", 0.2529, 0.7218, 0.8276], ["N", "2i", 0.0558, 0.2119, 0.9188], ["N", "2i", 0.1199, 0.715, 0.1927], ["N", "2i", 0.1467, 0.3862, 0.9037], ["S", "2i", 0.2641, 0.0633, 0.1355]], "relaxed_in": "r²SCAN+rVV10", "starting_structure": "a measured one from the Crystallography Open Database"}, "ground_state": {"method": "r²SCAN+rVV10", "program": "our DFT code", "energy_above_hull_meV_per_atom": 256, "magnetic_order": "none"}, "notes_on_the_results": {"notes": ["The basins leave out 4% of the cell, where the density is under 0.001 electrons per bohr³.", "The remaining notes are on the crystal's structure and ground state.", "Its volume ends 7% smaller than in the measured structure from which it began. The calculation leaves out thermal and zero-point expansion."]}, "run_times": {"this_property": ["Our DFT code, r²SCAN+rVV10 single point with Bader charges (58 atoms, 80 k-points): 67 s on 16 vCPUs (Intel Xeon)."]}}